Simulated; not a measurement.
{"formula": "SrLaAsSe", "space_group": "R3m", "property": "point defect", "of": {"defect": "Se vacancy"}, "method": {"name": "HSE06 supercell at one k-point, with the atoms held where r²SCAN+rVV10 left them after a search in PBEsol, and corrected for its size", "program": "VASP 6.6.1, with our DFT code for the band gap and the permittivities, and pydefect 0.10.1 for the correction", "known_error": "Seven anion vacancies' levels were 0.5 eV from measured ones on average."}, "notes": ["Charges from +2 to 0 were calculated, in a supercell of 48 atoms whose images lie 11.7 Å apart. There, at one mean-value k-point, away from Γ, VASP relaxed five defect structures with PBEsol, and then, with r²SCAN+rVV10, the best at each charge that the defect held. A relaxation stops, often at its first step in the second functional, once it is predicted to gain under 4 meV more in the first or 8 meV in the second, and that gain is counted. One that runs out of steps may have up to 50 meV left. The size correction (after Kumagai and Oba) uses a static permittivity of 14.8 to 19.6 by axis.", "The remaining notes are on the crystal's structure and ground state.", "The gap in r²SCAN+rVV10 is typically 20 to 30% too narrow, by our tests."], "caution": "Some of these results are doubtful; see the notes after them.", "structure": {"cell": {"a": 4.402, "c": 21.583}, "sites": [["Sr", "3a", 0, 0, 0], ["La", "3a", 0, 0, 0.4933], ["As", "3a", 0, 0, 0.753], ["Se", "3a", 0, 0, 0.2456]], "relaxed_in": "r²SCAN+rVV10", "starting_structure": "a calculated one from the Alexandria database"}, "values": {"host_band_gap_eV": 1.36, "stable_charges": [2, 1, 0], "further_charges_may_be_stable": true, "transition_levels": [{"charges": "+2/+1", "above_valence_band_eV": 0.82, "below_conduction_band_eV": 0.55}, {"charges": "+1/0", "above_valence_band_eV": null, "below_conduction_band_eV": null}]}, "ground_state": {"method": "r²SCAN+rVV10", "program": "our DFT code", "energy_above_hull_meV_per_atom": 65, "magnetic_order": "none"}, "notes_on_the_results": {"notes": ["VASP then ran HSE06 on three of the defect's structures and on the perfect cell, with the atoms held. Those are the states that were stable in r²SCAN or might become so, and the hybrid hasn't tested any other charge. The valence-band top is the perfect cell's highest level, moved by r²SCAN's step from its k-point to the true top, and the gap of 1.4 eV is HSE06's by our DFT code.", "As the Fermi level rises through the gap, the defect's charge goes from +2 to +1, then 0. (+2/+1) lies 0.82 eV above the valence-band top and 0.55 eV below the conduction-band bottom. (+1/0) isn't settled: at a charge of 0, a further electron may well be held like the one before it, but this method can't show by how much. It isn't known whether the defect can turn negative.", "Counting from the valence-band top, the study from r²SCAN+rVV10's energies, in the same gap, has (+2/+1) at 0.68 eV; (+1/0) not settled.", "At a charge of +2, its 3 nearest La (at first 3.14 Å away) move about 0.2 Å outwards, and its 3 nearest Sr (at first 3.17 Å away) move about 0.2 Å outwards. At a charge of +1, with one unpaired electron and 69% of the atoms' spin on three La and three Sr, its 3 nearest La (at first 3.14 Å away) move about 0.05 Å outwards, and its 3 nearest Sr (at first 3.17 Å away) move about 0.05 Å outwards.", "Much of the conduction-band bottom lies on La, whose 4f levels r²SCAN+rVV10 misplaces, so the defect's levels are less sure than usual.", "These further numbers aren't settled. By HSE06's own states, at +2, +1 and 0, (+1/0) lies 0.22 eV inside the conduction band. The energy of so spread an electron depends on the cell. At its one k-point, the perfect crystal's lowest empty level lies 0.52 eV above the conduction-band bottom, and the electron gains up to 0.09 eV by exchange with itself."]}, "run_times": {"this_property": ["Our DFT code, r²SCAN single point, 2 runs (4 atoms): 5 s (108 k-points) and 9 s (338 k-points) on 4 vCPUs (AMD EPYC).", "Our DFT code, r²SCAN single point with band energies, 3 runs (4 atoms): from 5 s (108 k-points, bands at 8 k-points) to 11 s (108 k-points, bands at 69 k-points) on 4 vCPUs (AMD EPYC), summing to 24 s.", "Our DFT code, HSE06 single point (4 atoms, 108 k-points): 16 s on 16 vCPUs (AMD EPYC).", "Our DFT code, r²SCAN DFPT Γ-point phonons, permittivity and Born charges with their ground state (4 atoms, 196 k-points, further k-points of its own for the field's response): 23 s on 16 vCPUs (AMD EPYC).", "pydefect, finite-size charge corrections, 7 runs: 2 to 3 s each on 4 vCPUs (AMD EPYC), summing to 19 s.", "Its runs, timed or not, include those on the perfect crystal, and the semilocal search for the defect's structures."]}}